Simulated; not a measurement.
{"material": "amorphous SiO₂/largely crystalline HfO₂ with an oxide layer of 75% Ti and 25% Y", "family": "dipole layers between amorphous silica and largely crystalline hafnia", "design": {"dopant": "Ti", "codopant": "Y", "share": 25}, "added_cations_1e14_per_cm2": {"Ti": 5.44, "Y": 1.81}, "method": "Learned potentials made this structure. NEP89 quenched the two films, and PET-MAD relaxed them, and then, with every mass set to 25 u, melted the middle of the stack at 5000 K, held it at 3200 K for 4.5 ps, cooled it to 1400 K in 9 ps and then to 100 K, and relaxed it. r²SCAN at 500 eV (PAW, Γ point, dipole correction) then relaxed it for up to 12 steps, towards 0.12 eV/Å. Atoms tagged 0 stayed where the potentials put them, and those tagged 2 moved as one body. The undoped stacks' and crystalline oxides' values were calculated beforehand in the DFT code, with the same PAW files. A threshold shift is the vacuum step of a blank, which is the same stack with a layer of HfO₂, less this stack's.", "check_against_measurements": "This method missed its check: for six elements, differences between mean shifts were 0.32 V off, where 0.25 was allowed and predicting no change gives 0.44. That supports a large change's direction, and not its size. The other quantities are unchecked. Measured with Ti alone, in other stacks: about +0.25 V for 1 nm of its oxide (Maeng et al., Applied Physics Letters 96, 082905, 2010). Measured with Y alone, in other stacks: −0.14 V for 0.1 nm of its oxide, and −0.22 V for 0.7 nm (Zheng et al., IEEE Transactions on Electron Devices, 2022).", "limits": "There is no silicon channel, gate metal or fixed charge, and the layer was put at the interface by hand. The potentials have no explicit long-range electrostatics. PET-MAD's energies favour large dipoles more than r²SCAN's do, so it probably exaggerates differences between layers. The slab's free faces can set its gap. The melt's height is fixed by an assumed volume for each oxide, which the added thickness mostly repeats.", "note": "This is one small glass. Its step scatters from glass to glass by 0.6 to 1.2 V, depending on the layer, so only the mean of many is a prediction. A state's shares are as the DFT code divides it among the atoms, and another division would give other shares.", "zero_of_the_shifts": "The blank only adds HfO₂ to HfO₂, which should shift nothing, yet its vacuum step lies 0.26 ± 0.05 V from that of the stack with no layer, for an unknown cause. So the zero of these shifts is unsure by about that much, and those from the blank were mostly more negative than the measured ones. This layer's mean shift is negative from the blank and positive from the stack with no layer, so the calculation doesn't show which way it moves a threshold.", "threshold_shift_of_all_cells_V": {"mean": -0.105, "standard_error": 0.063, "cells": 127, "mean_from_the_stack_with_no_layer": 0.158}, "r2SCAN": {"vacuum_step_hafnia_less_silica_eV": -1.078, "slab_gap_eV": 3.411, "highest_filled_state_shares": {"Si": 0.0, "O": 0.95, "Hf": 0.04, "Ti": 0.0, "Y": 0.0}, "lowest_empty_state_shares": {"Si": 0.02, "O": 0.22, "Hf": 0.0, "Ti": 0.75, "Y": 0.0}, "threshold_shift_V": -0.43, "largest_force_left_eV_per_angstrom": 0.114, "dopants": {"Ti": {"effective_coordination_number": 4.28, "oxygen_bond_angstrom": 1.866, "share_of_its_oxygens_on_Si": 0.5, "share_of_its_oxygens_on_Hf": 0.42}, "Y": {"effective_coordination_number": 5.89, "oxygen_bond_angstrom": 2.295, "share_of_its_oxygens_on_Si": 0.17, "share_of_its_oxygens_on_Hf": 0.58}}, "Si_O_Si_bridges": 39, "oxygens_on_one_Si": 18, "O_O_bonds": 0}, "structure_from_the_learned_potentials": {"cell_angstrom": [10.5, 10.5, 29.0], "elements": "Si O O O O O O Si O Si O O Si O Si Si O O O O O O O Si O Si Si Si O Si O O Si O Si O O O Si Si O O O O O O Si Si O O O O O O Si Si O O O O O Si Si O O O O Si O Si O Si O Hf Hf O Hf Hf Hf O O Hf Hf O O Hf Hf O Hf O O O O O O O Hf O Hf Hf O O O Hf O O O O O O Hf O O Hf O O O Hf O O O Hf O O O Hf O Hf O O O O O O O Hf Hf O Hf Hf O O O O Ti O O O Ti O O Y O O O Ti Ti O O Ti O O Y O O Ti O", "tags": "00010101010100010110011010101001110000010110100111100011001011001011111012222121222122121121212221111221221122111111122222211221112121211221211111111111111111111111111", "positions_angstrom": [[4.192, 7.309, 6.243], [10.113, 2.678, 6.919], [5.676, 0.878, 5.121], [3.939, 4.782, 12.284], [7.445, 2.252, 6.626], [5.281, 9.83, 12.264], [2.158, 2.069, 6.398], [6.12, 9.375, 10.945], [2.629, 6.923, 6.015], [3.058, 6.173, 16.586], [1.363, 6.406, 8.344], [2.484, 5.778, 10.566], [7.486, 5.762, 8.577], [6.693, 7.176, 8.464], [5.198, 10.013, 5.94], [8.275, 0.329, 9.766], [8.448, 8.192, 6.376], [7.683, 5.654, 10.21], [9.028, 6.572, 12.325], [10.499, 6.681, 5.976], [5.989, 3.708, 5.253], [3.883, 3.473, 9.921], [0.418, 7.295, 10.702], [3.377, 1.341, 7.193], [10.037, 8.932, 12.652], [1.363, 6.176, 6.716], [9.291, 10.348, 12.629], [5.959, 2.256, 6.003], [8.002, 1.282, 15.725], [1.162, 3.162, 7.079], [6.44, 9.789, 6.961], [6.345, 6.22, 12.476], [1.045, 6.044, 9.882], [9.251, 0.305, 11.065], [8.837, 1.728, 7.224], [5.156, 6.067, 5.884], [8.263, 9.516, 8.779], [6.666, 4.734, 7.623], [5.213, 7.354, 9.081], [0.638, 3.65, 11.395], [4.788, 8.552, 5.337], [5.456, 5.702, 14.926], [4.907, 5.954, 9.883], [4.737, 2.256, 7.103], [6.756, 0.252, 10.355], [1.644, 3.34, 8.635], [6.424, 5.077, 6.029], [7.98, 2.88, 15.311], [5.35, 0.232, 15.291], [2.005, 6.47, 17.826], [1.221, 4.551, 12.642], [8.926, 6.031, 7.894], [8.643, 1.626, 8.831], [3.774, 10.405, 6.609], [5.416, 6.744, 13.726], [7.593, 6.646, 11.537], [4.245, 7.67, 7.841], [7.83, 5.786, 5.529], [5.044, 8.662, 9.993], [1.404, 4.589, 6.393], [1.199, 7.164, 13.289], [10.425, 7.434, 12.255], [8.938, 6.659, 6.383], [8.978, 0.225, 6.611], [10.026, 2.789, 12.155], [2.813, 1.052, 8.69], [0.167, 4.704, 10.24], [2.605, 2.481, 9.595], [1.722, 2.477, 10.943], [3.884, 4.948, 10.667], [7.295, 8.241, 11.196], [8.029, 9.513, 7.169], [9.716, 9.516, 18.232], [9.531, 1.446, 23.452], [4.284, 9.28, 22.351], [0.785, 7.84, 23.876], [6.032, 1.444, 23.453], [0.708, 2.624, 18.121], [9.531, 6.696, 23.451], [4.324, 9.554, 20.175], [2.533, 8.163, 22.059], [7.781, 9.282, 22.355], [2.533, 6.692, 23.448], [4.134, 6.825, 19.749], [0.779, 5.4, 23.818], [0.782, 4.029, 22.35], [7.896, 3.017, 18.635], [7.777, 5.402, 23.825], [2.574, 0.295, 19.707], [2.532, 9.276, 18.315], [7.784, 2.594, 23.878], [9.49, 6.991, 18.139], [6.033, 2.915, 22.063], [6.512, 1.532, 17.984], [7.784, 7.844, 23.879], [4.282, 7.841, 23.877], [7.781, 4.032, 22.353], [2.732, 1.5, 18.021], [9.538, 0.363, 19.777], [6.052, 0.477, 19.769], [7.804, 1.552, 20.142], [2.533, 2.912, 22.058], [4.28, 2.591, 23.877], [4.343, 8.274, 18.386], [7.778, 0.153, 23.827], [9.52, 0.193, 21.868], [2.402, 5.687, 15.18], [5.99, 4.061, 18.406], [0.785, 2.591, 23.876], [2.528, 0.188, 21.866], [2.409, 5.468, 19.742], [7.756, 9.494, 20.044], [0.782, 8.561, 16.143], [5.951, 5.672, 19.697], [4.209, 5.302, 17.238], [0.782, 1.598, 16.36], [4.414, 2.782, 16.612], [0.783, 9.279, 22.35], [9.531, 8.167, 22.063], [6.028, 0.192, 21.867], [0.779, 0.15, 23.82], [4.282, 4.03, 22.35], [2.529, 5.438, 21.866], [4.191, 4.305, 20.159], [5.738, 9.726, 18.1], [6.033, 6.693, 23.452], [6.026, 5.441, 21.865], [7.865, 8.16, 18.45], [6.109, 7.136, 18.129], [0.773, 4.335, 20.312], [4.283, 0.15, 23.823], [7.812, 4.292, 20.214], [6.034, 8.166, 22.064], [4.376, 1.65, 19.799], [9.52, 5.442, 21.866], [5.74, 4.247, 16.197], [9.582, 5.601, 19.749], [9.532, 2.917, 22.063], [2.533, 1.443, 23.45], [0.753, 8.147, 18.423], [4.282, 5.399, 23.821], [9.71, 4.074, 18.372], [9.352, 1.56, 18.1], [0.8, 6.831, 19.967], [2.57, 5.647, 13.286], [7.718, 3.781, 16.673], [2.353, 3.889, 18.378], [3.55, 7.744, 16.313], [6.137, 9.822, 13.832], [7.757, 6.733, 19.951], [1.986, 2.453, 14.154], [9.81, 10.478, 16.158], [9.442, 3.305, 14.807], [10.136, 0.662, 13.788], [6.574, 3.19, 14.611], [2.134, 8.266, 14.941], [6.608, 0.26, 16.635], [7.767, 9.356, 16.588], [2.598, 9.862, 14.631], [4.016, 3.031, 18.486], [6.148, 8.113, 14.257], [7.805, 10.271, 13.281], [2.956, 1.315, 15.687], [0.797, 9.515, 20.196], [0.811, 1.497, 19.777], [0.252, 2.455, 13.842], [3.84, 7.132, 13.418]]}, "structure_after_r2SCAN": {"cell_angstrom": [10.5, 10.5, 29.0], "elements": "Si O O O O O O Si O Si O O Si O Si Si O O O O O O O Si O Si Si Si O Si O O Si O Si O O O Si Si O O O O O O Si Si O O O O O O Si Si O O O O O Si Si O O O O Si O Si O Si O Hf Hf O Hf Hf Hf O O Hf Hf O O Hf Hf O Hf O O O O O O O Hf O Hf Hf O O O Hf O O O O O O Hf O O Hf O O O Hf O O O Hf O O O Hf O Hf O O O O O O O Hf Hf O Hf Hf O O O O Ti O O O Ti O O Y O O O Ti Ti O O Ti O O Y O O Ti O", "tags": "00010101010100010110011010101001110000010110100111100011001011001011111012222121222122121121212221111221221122111111122222211221112121211221211111111111111111111111111", "positions_angstrom": [[4.192, 7.309, 6.243], [10.113, 2.678, 6.919], [5.676, 0.878, 5.121], [3.978, 4.644, 12.22], [7.445, 2.252, 6.626], [5.281, 9.694, 12.272], [2.158, 2.069, 6.398], [6.162, 9.314, 10.956], [2.629, 6.923, 6.015], [3.053, 5.865, 16.495], [1.363, 6.406, 8.344], [2.494, 5.674, 10.548], [7.486, 5.762, 8.577], [6.693, 7.176, 8.464], [5.198, 10.013, 5.94], [8.296, 0.316, 9.771], [8.448, 8.192, 6.376], [7.692, 5.589, 10.189], [9.047, 6.448, 12.319], [10.499, 6.681, 5.976], [5.989, 3.708, 5.253], [3.92, 3.435, 9.84], [0.43, 7.195, 10.687], [3.377, 1.341, 7.193], [10.082, 8.79, 12.619], [1.363, 6.176, 6.716], [9.32, 10.191, 12.578], [5.959, 2.256, 6.003], [7.973, 0.958, 15.65], [1.162, 3.162, 7.079], [6.44, 9.789, 6.961], [6.368, 6.069, 12.446], [1.055, 5.954, 9.865], [9.315, 0.202, 11.031], [8.837, 1.728, 7.224], [5.156, 6.067, 5.884], [8.263, 9.516, 8.779], [6.666, 4.734, 7.623], [5.213, 7.354, 9.081], [0.633, 3.546, 11.379], [4.788, 8.552, 5.337], [5.522, 5.451, 14.874], [4.907, 5.952, 9.876], [4.737, 2.256, 7.103], [6.801, 0.212, 10.418], [1.644, 3.34, 8.635], [6.424, 5.077, 6.029], [7.936, 2.552, 15.227], [5.333, -0.039, 15.255], [1.994, 6.11, 17.73], [1.225, 4.418, 12.625], [8.926, 6.031, 7.894], [8.643, 1.626, 8.831], [3.774, 10.405, 6.609], [5.458, 6.545, 13.725], [7.612, 6.545, 11.533], [4.245, 7.67, 7.841], [7.83, 5.786, 5.529], [5.076, 8.676, 9.964], [1.404, 4.589, 6.393], [1.234, 6.998, 13.251], [10.452, 7.291, 12.238], [8.938, 6.659, 6.383], [8.978, 0.225, 6.611], [10.042, 2.644, 12.12], [2.813, 1.052, 8.69], [0.164, 4.621, 10.236], [2.62, 2.465, 9.573], [1.76, 2.423, 10.925], [3.918, 4.885, 10.614], [7.298, 8.136, 11.191], [8.029, 9.513, 7.169], [9.717, 9.141, 18.145], [9.528, 1.037, 23.356], [4.28, 8.87, 22.256], [0.781, 7.431, 23.78], [6.028, 1.035, 23.357], [0.709, 2.279, 18.08], [9.528, 6.286, 23.355], [4.335, 9.149, 20.09], [2.53, 7.754, 21.963], [7.777, 8.873, 22.259], [2.529, 6.283, 23.352], [4.132, 6.421, 19.67], [0.775, 4.991, 23.722], [0.779, 3.62, 22.254], [7.885, 2.638, 18.553], [7.774, 4.993, 23.729], [2.571, -0.098, 19.623], [2.537, 8.885, 18.26], [7.78, 2.185, 23.783], [9.497, 6.613, 18.05], [6.029, 2.506, 21.967], [6.478, 1.172, 17.936], [7.78, 7.435, 23.783], [4.278, 7.432, 23.781], [7.777, 3.623, 22.257], [2.736, 1.123, 17.951], [9.531, -0.022, 19.69], [6.053, 0.076, 19.696], [7.802, 1.166, 20.065], [2.529, 2.503, 21.962], [4.276, 2.182, 23.781], [4.348, 7.885, 18.318], [7.774, -0.256, 23.731], [9.517, -0.216, 21.772], [2.412, 5.381, 15.086], [5.975, 3.704, 18.322], [0.781, 2.182, 23.78], [2.524, -0.221, 21.77], [2.406, 5.084, 19.645], [7.751, 9.101, 19.943], [0.815, 8.294, 16.077], [5.96, 5.296, 19.616], [4.205, 4.995, 17.139], [0.786, 1.311, 16.292], [4.41, 2.461, 16.543], [0.779, 8.87, 22.255], [9.527, 7.758, 21.968], [6.024, -0.217, 21.771], [0.775, -0.259, 23.724], [4.278, 3.621, 22.254], [2.525, 5.029, 21.77], [4.181, 3.893, 20.059], [5.728, 9.344, 18.016], [6.029, 6.283, 23.356], [6.023, 5.032, 21.769], [7.877, 7.776, 18.348], [6.118, 6.754, 18.053], [0.778, 3.919, 20.197], [4.279, -0.26, 23.727], [7.795, 3.911, 20.122], [6.03, 7.756, 21.968], [4.375, 1.246, 19.733], [9.516, 5.033, 21.77], [5.722, 3.939, 16.125], [9.582, 5.223, 19.656], [9.528, 2.508, 21.968], [2.529, 1.034, 23.354], [0.749, 7.779, 18.347], [4.278, 4.99, 23.726], [9.689, 3.703, 18.284], [9.348, 1.182, 18.014], [0.802, 6.434, 19.88], [2.61, 5.476, 13.216], [7.679, 3.418, 16.606], [2.371, 3.52, 18.267], [3.55, 7.433, 16.247], [6.174, 9.623, 13.804], [7.768, 6.356, 19.86], [1.99, 2.283, 14.136], [9.807, 10.189, 16.109], [9.389, 3.031, 14.75], [10.157, 0.48, 13.745], [6.531, 2.874, 14.527], [2.162, 8.028, 14.875], [6.593, -0.086, 16.593], [7.777, 9.034, 16.518], [2.618, 9.616, 14.527], [4.028, 2.632, 18.433], [6.192, 7.91, 14.251], [7.83, 10.081, 13.197], [2.948, 1.047, 15.599], [0.787, 9.114, 20.108], [0.81, 1.091, 19.69], [0.256, 2.258, 13.806], [3.878, 6.944, 13.429]]}, "run_times": ["melt and quench of 2 cells with the learned potential PET-MAD, 64 runs (167 atoms): 3,027 to 7,310 s each on 4 vCPUs (AMD EPYC, Intel Xeon).", "r²SCAN relaxation, 128 runs (167 atoms): 113 to 884 s each on 16 vCPUs (AMD EPYC, Intel Xeon).", "HSE06 single point, 4 runs (167 atoms): 478 to 940 s each on 16 vCPUs (AMD EPYC, Intel Xeon)."]}